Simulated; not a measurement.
{"property": "binding of a point defect to a dislocation", "host": "AlN", "host_structure": "wurtzite", "dislocation": "threading mixed (a+c) dislocation", "burgers_vector": "1/3⟨11-23⟩, 5.87 Å long", "line": "[0001]", "glide_plane": "{1-100}", "form": "a bonding that the learned potential proposed, split or spread over 8 Å", "defect": "Ni in place of Al", "series": ["Substitutes for Al, and its vacancy, at the threading mixed (a+c) dislocation in AlN, by defect", "Ni in place of Al at the dislocations of AlN, by dislocation"], "definition": "The defect's energy in the perfect crystal less that at its best place found at the core, each over the same cell without it, so that a positive value means attraction. The defect is defined by the atoms added and removed, and may take any shape. The main value has the Fermi level at the middle of each method's own gap, and on each side the charge that HSE06 makes stable there, among those found. The cores' own bands keep their filling.", "cell": "A periodic cell of 672 atoms, 10.0 Å long along the line, has two straight dislocations of opposite sign. Each lies 17 Å from the nearest other, and the cell was strained to cancel its mean stress, except along the line. One dislocation takes the defect.", "method": "Plane-wave PAW DFT in our DFT code, at 0 K, with no vibrations or spin–orbit coupling. Every run has a cutoff of 330 eV (the middle of its fade, and below the program's default for many elements) and Gaussian smearing of 0.01 eV. r²SCAN relaxed the structures, at its own lattice. The values in HSE06 and a dielectric-dependent r²SCAN hybrid (23.6% exact exchange, which is 1/ε∞ in r²SCAN) are single points on those. Each supercell's energy follows our DFT code's search for lower electronic states, magnetic ones included. The reference is a perfect supercell of 672 atoms with the same length along the line. Forces are under 0.02 eV/Å, at the k-point (¼, ¼, ¼). Charged cells have Kumagai and Oba's correction, with r²SCAN's static permittivity (a mean of 8.2), and the two cells are aligned by the potential at the atoms farthest from the cores. A charge counts only where our own test finds its carriers bound to the defect, and not spread through the cell or along a core. A carrier that only a hybrid's own relaxation would trap is missed.", "search": "At the core the learned potential PET-OMat made 65 relaxations, from unlike sites and from random leaps. At each charge of the main search another learned potential relaxed 45 starts. DFT relaxed 16 structures: the lowest of those and some sites picked for their strain or bonding, and at other charges its own lowest. The perfect crystal was searched likewise, with 4 in DFT.", "known_errors": "This kind of calculation missed its small check against measurements. In Si, r²SCAN binds neutral O 44% and neutral B 90% more strongly than measured, and neutral Au 53% more weakly, though measurements average over sites. A weaker check of sites, mostly against images of nitride alloys, passed with 9 of 10: in eight cases in GaN, AlN and diamond (four from one experiment) r²SCAN puts the solute on the observed side of the core, as its size alone would, and in GaN it picks the dislocation that gathers more Al, but not the one that gathers more Mg. Binding energies in other hosts, and the charge levels, are unchecked. In 15 repeats, a cell with 1.8 times the atoms changed r²SCAN's binding by 0.025 eV (3%) on average, and by up to 0.08 eV (20%) for a charged dopant in GaAs. In 5, a longer line changed it by 0.016 eV (1%) on average. In 29 random cases, two searches from different seeds, one twice as wide and neither with exchanges of atoms, gave main values within 0.05 eV in 25. For a vacancy and an interstitial in SiC they differed by 0.6 and 0.7 eV (19 and 66%). In 6 cases the energy at some charge differed by over 0.1 eV, so the other charges and the levels are less sure. On 67 bindings in 14 semiconductors, r²SCAN in VASP differed by 0.024 eV (2%) on average, and at most by 0.18 eV (43%), for Cu in InP. That leaves out five in which VASP ended in another spin state, and those in which it gave no value. In 58 tests of r²SCAN, PBEsol and RPBE on small cells, these settings gave forces within 0.5% of those at 600 eV with the default cores.", "charge": {"at_the_core": -1, "in_the_perfect_crystal": -1}, "binding_energy_eV": {"r²SCAN": 1.9, "HSE06": 1.69, "dielectric-dependent r²SCAN hybrid": 1.55}, "by_charge": {"+1": {"r²SCAN at the core": "3 N at 1.76–1.92 Å, 2.0 μB, but not stable while the clean core is neutral, so the core itself may hold these carriers", "r²SCAN in the perfect crystal": "4 N at 1.90 Å, 2.0 μB"}, "0": {"r²SCAN at the core": "3 N at 1.77–1.92 Å, 1.0 μB", "r²SCAN in the perfect crystal": "4 N at 1.94–1.95 Å, 3.0 μB", "binding_eV": {"r²SCAN": 1.96, "HSE06": 1.77}}, "−1": {"r²SCAN at the core": "3 N at 1.89–1.92 Å, 2.0 μB", "r²SCAN in the perfect crystal": "4 N at 2.00–2.03 Å, 2.0 μB", "binding_eV": {"r²SCAN": 1.9, "HSE06": 1.69}}, "−2": {"r²SCAN at the core": "3 N at 1.89–1.97 Å, 1.0 μB", "r²SCAN in the perfect crystal": "4 N at 2.04–2.11 Å, 1.0 μB", "binding_eV": {"r²SCAN": 3.17, "HSE06": 2.94}}}, "charge_levels": {"about": "Transitions between the charges that count, in eV above the perfect crystal's valence edge, so with no shallow, hydrogen-like ones. HSE06 has only the charges that r²SCAN makes stable in or near its gap, at the core or in the crystal. The core's are given only within the window in which the clean core stays neutral, as judged by the clean array's bands and by opening or forming a bond to trap two carriers, with like trials of one. Here it's narrowed by a deeper trap, which separate runs found by relaxing a guest's charged form without the guest.", "r²SCAN": {"crystal's_gap": 4.91, "in_the_perfect_crystal": {"+1/0": 0.08, "0/−1": 2.02, "−1/−2": 4.18}, "window": [0.9, 3.23], "at_the_core": {"0/−1": 2.08, "−1/−2": 2.91}, "binding_eV_with_the_Fermi_level_at_the_window's_ends": [1.96, 2.22]}, "HSE06": {"crystal's_gap": 5.59, "in_the_perfect_crystal": {"+1/0": 0.16, "0/−1": 2.21, "−1/−2": 4.77}, "window": [1.35, 3.78], "at_the_core": {"0/−1": 2.29, "−1/−2": 3.53}, "binding_eV_with_the_Fermi_level_at_the_window's_ends": [1.77, 1.95]}}, "by_place": {"about": "r²SCAN's binding at each unlike place that it relaxed, with the charge 0 there and in the perfect crystal.", "columns": ["x from the core's middle (Å)", "y", "the clean site's volume (% over the crystal's)", "nearest atoms", "binding (eV)"], "rows": [[0.1, 4.2, 6.3, "3 N at 1.77–1.92 Å, with 1 μB, for 3 in the crystal", 1.96], [0.0, -3.9, 15.1, "3 N at 1.89–1.97 Å, with 1 μB, for 3 in the crystal", 0.95], [1.5, 5.1, -8.5, "4 N at 1.83–2.04 Å, with 1 μB, for 3 in the crystal"], [-0.1, 3.4, 6.3, "5 N + 2 Al at 1.95–2.39 Å, with 1 μB, for 3 in the crystal"], [7.7, -8.6, -0.1, "4 N at 1.93–1.95 Å", 0.01, "between the dislocations"]]}, "structures_in_r²SCAN": {"about": "Of the main states. Atoms are given in Å from the guest, with z along the line, and at the core y normal to {1-100}. The crystal's nearest neighbours are 1.89 Å apart. A Löwdin charge depends on its basis, and suits only a comparison of the two places.", "clean_core": {"period_ang": 4.98, "in_4.98_ang_of_line": {"rings_of_3_4_5_or_7_atoms": {"4": 2}, "atoms_without_their_four_usual_neighbours": {"Al bonded to 3 N": 2, "N bonded to 3 Al": 2}}, "shortest_and_longest_bonds_ang": {"Al–N": [1.78, 2.21]}, "least_and_greatest_bond_angle_deg": [82, 145]}, "at_the_core": {"ang_from_the_core's_middle": 4.3, "side": "the extra half-plane's (compressed)", "clean_site's_Voronoi_volume_percent_over_the_crystal's": 6.3, "clean_site's_neighbours": {"N": 3}, "electron's_potential_energy_at_the_clean_site_over_the_far_atoms'_eV": -0.55, "nearest_atoms": "3 N at 1.89–1.92 Å", "ang_off_its_site": 0.14, "host_atoms_that_moved_over_0.3_bonds": 0, "Lowdin_charge_e": 1.12, "moment_added_to_the_cell_muB": 2.0, "guest's_Hirshfeld_moment_muB": 1.38, "charge_correction_eV": 0.05, "atoms": ["Ni 0.00 0.00 0.00", "N -0.28 -0.24 1.85", "N -1.67 0.84 -0.26", "N 1.35 0.92 -1.01", "Al 1.28 0.70 2.09", "Al -1.47 0.75 -2.10", "Al -0.89 -2.20 1.37", "N 0.91 -2.55 0.67", "Al 2.80 -0.12 -0.72", "Al 1.44 2.56 -0.23", "Al 0.81 -2.57 -1.22", "Al -1.57 2.56 0.29", "N 2.79 -0.08 1.15", "Al -2.95 -0.10 0.80", "N -0.18 -0.15 -3.12", "Al 1.37 0.77 -2.83", "N -1.04 -2.53 -1.76", "N -2.63 -1.89 0.55", "Al -1.53 0.77 2.83", "N 1.38 2.52 1.65"]}, "in_the_perfect_crystal": {"nearest_atoms": "4 N at 2.00–2.03 Å", "ang_off_its_site": 0.05, "host_atoms_that_moved_over_0.3_bonds": 0, "Lowdin_charge_e": 1.26, "moment_added_to_the_cell_muB": 2.0, "guest's_Hirshfeld_moment_muB": 1.59, "charge_correction_eV": 0.06, "atoms": ["Ni 0.00 0.00 0.00", "N -1.66 -0.94 -0.60", "N 1.69 -0.91 -0.59", "N 0.04 1.93 -0.59", "N 0.03 0.03 2.03", "Al -1.54 -0.87 -2.45", "Al 1.59 -0.87 -2.45", "N 0.02 0.02 -3.05", "Al 0.03 1.82 -2.45", "Al -1.52 -0.86 2.51", "Al -1.54 -2.66 0.03", "Al 1.57 -0.86 2.51", "Al 1.58 -2.65 0.03", "Al -3.09 0.02 0.03", "Al 0.03 1.81 2.51", "Al -1.52 2.71 0.03", "Al 3.13 0.03 0.03", "Al 1.58 2.71 0.03"]}}, "run_times": ["r²SCAN relaxation of the host alone in the dipole's cell, with a search for lower electronic states, in our DFT code (672 atoms): 486 s on 16 vCPUs (AMD EPYC).", "a search of a defect's sites and shapes, with the learned potential PET-OMat, 2 runs (672 atoms): 140 to 204 s each on 16 vCPUs (AMD EPYC).", "r²SCAN relaxation of the defect in the dipole's cell, with a search for lower electronic states, in our DFT code, 16 runs (672 atoms): 36 to 117 s each on one H100.", "relaxations with a learned potential, and not DFT, 8 runs (672 atoms): 5 to 18 s each on one shared H100.", "r²SCAN relaxation of the host after the guest has left, in the dipole's cell, with a search for lower electronic states, in our DFT code (672 atoms): 25 s on one H100.", "HSE06 single point of the defect in the dipole's cell, with a search for lower electronic states, in our DFT code, 4 runs (672 atoms): 76 to 157 s each on one H100.", "HSE06 single point of the host alone in the dipole's cell, with a search for lower electronic states, in our DFT code (672 atoms): 36 s on one H200.", "r²SCAN relaxation of carriers that the clean core traps, in the dipole's cell, with a search for lower electronic states, in our DFT code, 10 runs (672 atoms): 602 to 3,922 s each on 16 vCPUs (AMD EPYC, Intel Xeon).", "HSE06 single point of carriers that the clean core traps, in the dipole's cell, with a search for lower electronic states, in our DFT code, 2 runs (672 atoms): 37 to 50 s each on one H200.", "r²SCAN relaxation of the host after the guest has left, in the dipole's cell, with a search for lower electronic states, in our DFT code (672 atoms): 1,086 s on 16 vCPUs (Intel Xeon).", "HSE06 single point of carriers that the clean core traps, in the dipole's cell, with a search for lower electronic states, in our DFT code, 4 runs (672 atoms): 1,436 to 2,015 s each on 32 vCPUs (Intel Xeon).", "dielectric-dependent r²SCAN hybrid single point of the defect in the dipole's cell, with a search for lower electronic states, in our DFT code (672 atoms): 165 s on one H100.", "dielectric-dependent r²SCAN hybrid single point of the host alone in the dipole's cell, with a search for lower electronic states, in our DFT code (672 atoms): 53 s on one H200.", "r²SCAN relaxation of the host alone in the perfect supercell, with a search for lower electronic states, in our DFT code (672 atoms): 371 s on 16 vCPUs (AMD EPYC).", "r²SCAN relaxation of the defect in the perfect supercell, with a search for lower electronic states, in our DFT code, 4 runs (672 atoms): 35 to 65 s each on one H100.", "HSE06 single point of the defect in the perfect supercell, with a search for lower electronic states, in our DFT code, 4 runs (672 atoms): 51 to 259 s each on one H100.", "HSE06 single point of the host alone in the perfect supercell, with a search for lower electronic states, in our DFT code (672 atoms): 45 s on one H200.", "dielectric-dependent r²SCAN hybrid single point of the defect in the perfect supercell, with a search for lower electronic states, in our DFT code (672 atoms): 355 s on one H100.", "dielectric-dependent r²SCAN hybrid single point of the host alone in the perfect supercell, with a search for lower electronic states, in our DFT code (672 atoms): 54 s on one H200."]}